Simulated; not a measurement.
{"formula": "Ag2GeSiTe4", "space_group": "Fmm2", "property": "dielectric response", "method": {"name": "r²SCAN perturbation theory for the field, and r²SCAN+rVV10 finite displacements for the vibrations, at 0 K", "program": "dft", "known_error": "In our tests against measurements, in r²SCAN, electronic permittivities were typically 5% off (81 crystals)."}, "notes": ["The remaining notes are on the crystal's structure and ground state.", "The ground state's two gaps alone don't show whether spin–orbit coupling has inverted the bands.", "r²SCAN+rVV10 puts Cu's and Ag's filled d levels too high, so such a compound's gap is typically 0.6 to 1.1 eV too narrow, and can close."], "caution": "Some of these results are doubtful; see the notes after them.", "values": {"static_permittivity": null, "electronic_permittivity": null, "ionic_permittivity": null, "refractive_index": null, "principal_refractive_indices": null, "birefringence": null, "reflectance_below_the_gap": null, "electronic_polarisability_Å3_per_formula_unit": null, "static_permittivity_tensor": null, "electronic_permittivity_tensor": null, "born_charges_e": null, "infrared_active_frequencies_cm-1": null, "permittivity_that_each_adds": null, "other_optical_frequencies_cm-1": null, "highest_polar_longitudinal_frequency_cm-1": null}, "structure": {"cell": {"a": 8.201, "b": 9.843, "c": 11.857}, "sites": [["Ag", "8b", 0.25, 0.25, 0], ["Ge", "4a", 0, 0, 0.2319], ["Si", "4a", 0, 0, 0.7604], ["Te", "8c", 0, 0.2222, 0.6589], ["Te", "8d", 0.2497, 0, 0.8922]], "relaxed_in": "r²SCAN+rVV10", "starting_structure": "a calculated one from the Alexandria database"}, "ground_state": {"method": "r²SCAN+rVV10", "program": "dft", "energy_above_hull_meV_per_atom": 72, "magnetic_order": "none"}, "notes_on_the_results": {"notes": ["The numbers that follow are only as calculated, and are too unsure to count as results. In r²SCAN+rVV10 the least direct gap is only 0.22 eV, under our limit of 0.3 eV, below which the response to a field may not be converged.", "Electronic permittivity ε∞, with the ions held: 9.81 along a, 23.48 along b and 9.21 along c, with a mean of 14.17. Well below the gap and above the vibrations, the mean gives a refractive index of 3.764, and the birefringence is 1.811. The least direct gap is only 0.22 eV in r²SCAN+rVV10, whose gaps are usually too narrow, so the electronic permittivity and the figures that grow with it may be too large. In our tests r²SCAN's ε∞ was 7% above measurement in GaAs, but 29% in Cu₂O, whose band edge has d states.", "Born charges in e, as means over directions: Ag +1.03 (principal values +0.83, +1.12 and +1.14), Ge +3.19 (principal values +0.92, +2.01 and +6.63), Si +2.59 (principal values +1.70, +2.67 and +3.41), Te1 −2.56 (principal values −5.34, −1.28 and −1.07), Te2 −1.36 (principal values −2.29, −1.01 and −0.77). For a shift and a field along c they are +1.12, +0.92, +1.70, −1.42 and −1.01.", "Static permittivity, with the ions free and the cell held: 12.1 along a, 39.4 along b and 10.2 along c, with a mean of 20.6. Of the 6.39 that the ions add to the mean permittivity, 4.48 comes from the vibration at 114 cm⁻¹ (kinetic energy 77% Ge and 23% Te). The lowest vibration that adds 0.1 or more is at 52 cm⁻¹ (60% Ag and 33% Te), and adds 0.19. The polar vibrations' mean frequency, weighted by what each adds and taken over inverse squares, is 113 cm⁻¹.", "Optical vibrations at Γ, without the longitudinal shift, run from 30 to 356 cm⁻¹, and number 21. The lowest optical vibration's kinetic energy is 48% Te, 29% Ag and 21% Ge, and the highest one's 90% Si. With the field that a long polar wave brings, the highest frequency in any direction is 363 cm⁻¹.", "Spin–orbit coupling may invert the bands, and these values, which leave it out, could then be far off."]}, "run_times": {"this_property": ["r²SCAN+rVV10 finite-difference Γ-point phonons with their ground state (8 atoms, 192 k-points): 2.9 min on 16 vCPUs (Intel Xeon).", "r²SCAN DFPT permittivity and Born charges with their ground state (8 atoms, 192 k-points, 864-point k-mesh for the density and further k-points of its own for the field's response): 12 min on 16 vCPUs (Intel Xeon).", "Together these used 4.1 vCPU-hours."]}}